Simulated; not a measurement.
{"formula": "Ti2Pd8Sb", "space_group": "C2/m", "property": "relaxed structure and formation energy", "method": {"name": "r²SCAN", "program": "dft", "known_error": "On alloys and other crystals with few anions or none in our tests, it missed measured formation enthalpies by 0.05 eV per atom and volumes by 1.5% on average. Its competing phases and elements may have used any of our builds. Put on one zero, their energies agreed within 0.13 meV per atom in nine of ten, but about one magnetic run in fifty ended in another state."}, "notes": ["A learned potential took the relaxation's first steps, and DFT finished it. No distortion of lower symmetry was looked for, except any that an order of spins or orbitals brings, so the crystal may be unstable against one.", "The values with spin–orbit coupling rest on a further run, with no atom moved. All the others leave it out.", "The hull is built from a list of measured and predicted phases of these elements, in the same method. Most of those were relaxed by a learned potential and then loosely by DFT, which in a few left the potential's cell as it was.", "In our tests the cohesive energies of 22 transition metals missed by 0.4 eV per atom on average, and a compound carries its elements' errors in proportion.", "The states at the Fermi level are averaged over about 0.1 eV.", "A label such as Pd1 counts that element's sites, in the structure's order.", "The formation energy is relative to ω-Ti (lower in r²SCAN than its usual form), fcc Pd (ferromagnetic in r²SCAN, unlike the real metal; the moments lower that metal by about 10 meV per Pd atom) and rhombohedral Sb.", "Our list of phases has no other structure of this formula, so none was compared."], "structure": {"cell": {"a": 14.099, "b": 4.025, "c": 6.264, "beta": 105.77}, "sites": [["Ti", "4i", 0.2837, 0, 0.3398], ["Pd", "4i", 0.0987, 0, 0.465], ["Pd", "4i", 0.1796, 0, 0.9204], ["Pd", "4i", 0.3431, 0, 0.7767], ["Pd", "4i", 0.4569, 0, 0.2649], ["Sb", "2a", 0, 0, 0]], "relaxed_in": "r²SCAN", "before_relaxation": {"source": "a calculated one from the Alexandria database", "space_group": "C2/m", "cell": {"a": 14.218, "b": 4.049, "c": 6.328, "beta": 105.86}, "sites": [["Ti", "4i", 0.2831, 0, 0.3397], ["Pd", "4i", 0.0993, 0, 0.4651], ["Pd", "4i", 0.1799, 0, 0.9197], ["Pd", "4i", 0.344, 0, 0.7788], ["Pd", "4i", 0.4571, 0, 0.2658], ["Sb", "2a", 0, 0, 0]]}}, "values": {"formation_energy_eV_per_atom": -0.529, "energy_above_hull_meV_per_atom": 72, "cohesive_energy_eV_per_atom": 4.59, "band_gap_eV": 0.0, "states_at_fermi_level_per_eV_per_atom": 0.55, "unenhanced_sommerfeld_coefficient_mJ_per_K2_per_mol_of_atoms": 1.29, "density_g_per_cm3": 10.38, "volume_Å3_per_atom": 15.55, "magnetic_order": "none", "formation_energy_with_spin_orbit_eV_per_atom": -0.525, "band_gap_with_spin_orbit_eV": 0.0, "states_at_fermi_level_with_spin_orbit_per_eV_per_atom": 0.55, "dimensions_of_bonding": 3, "is_polar": false, "nearest_neighbours_Å": {"Ti–Pd": 2.61, "Pd–Sb": 2.71}, "neighbours": {"Ti": "10 Pd at 2.61 to 2.92 Å and 2 Ti at 3.16 Å [cuboctahedron]", "Pd1": "3 Ti (2 at 2.68 and 1 at 2.92 Å), 8 Pd (3 at 2.77, 4 at 2.87 and 1 at 2.93 Å) and 1 Sb at 2.87 Å [cuboctahedron]", "Pd2": "3 Ti (1 at 2.64 and 2 at 2.73 Å), 8 Pd at 2.69 to 2.84 Å and 1 Sb at 2.71 Å [cuboctahedron]", "Pd3": "3 Ti (1 at 2.64 and 2 at 2.66 Å), 7 Pd at 2.69 to 3.04 Å and 2 Sb at 3.04 Å", "Pd4": "1 Ti at 2.61 Å, 2 Sb at 2.78 Å and 9 Pd at 2.81 to 3.04 Å [cuboctahedron]", "Sb": "12 Pd at 2.71 to 3.04 Å [cuboctahedron]"}, "shortest_distances_of_other_pairs_Å": {"Ti–Sb": 3.99}, "lowest_mixture_of_other_formulas": [{"formula": "TiPd3", "space_group": "P6_3/mmc", "share_of_atoms": 0.681, "formation_energy_eV_per_atom": -0.658, "structure_is_from": "the Materials Project"}, {"formula": "Pd8Sb3", "space_group": "R-3c", "share_of_atoms": 0.277, "formation_energy_eV_per_atom": -0.45, "structure_is_from": "the Materials Project"}, {"formula": "Ti3Pd4Sb4", "space_group": "I-42m", "share_of_atoms": 0.043, "formation_energy_eV_per_atom": -0.656, "structure_is_from": "OQMD"}], "energy_above_that_mixture_meV_per_atom": 72}, "notes_on_the_results": {"notes": ["No lower state came from starting with parallel or opposed spins."]}, "run_times": {"relaxation_and_ground_state": ["The learned potential PET-MAD, first guess at the structure, which DFT may not use (11 atoms): 9 s on 4 vCPUs (AMD EPYC).", "r²SCAN single point, 4 runs (11 atoms): from 22 s (288 k-points, light settings) to 31 s (72 k-points, spin-polarised) on 4 vCPUs (Intel Xeon), summing to 1.7 min.", "r²SCAN single point, 9 runs: from 6 s (11 atoms, 200 k-points, spin-polarised, light settings) to 56 s (22 atoms, 144 k-points, spin-polarised, light settings) on 16 vCPUs, summing to 3.0 min.", "r²SCAN relaxation (11 atoms, 243 k-points, 6 steps): 22 s on 16 vCPUs (Intel Xeon).", "r²SCAN single point with band energies (11 atoms, 315 k-points, bands at 348 k-points): 27 s on 16 vCPUs (Intel Xeon).", "r²SCAN single point with density of states (11 atoms, 135 k-points, 1,080-point k-mesh for the density of states): 14 s on 16 vCPUs (Intel Xeon).", "r²SCAN+SOC single point with density of states (11 atoms, 135 k-points, 1,080-point k-mesh for the density of states): 90 s on 16 vCPUs (Intel Xeon).", "Together these used 96 vCPU-minutes."]}}